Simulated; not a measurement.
{"fragment": "CH3CH(CH3)OH", "formula": "C3H8O", "covered_by": "(CH3)3CN*, 5 in the cell, or 2.9 a nm²", "face": "Mo(110)", "about": "Part of a network of reactions for the thermal atomic layer deposition of Mo on itself. The slab was cut from the crystal at rev-vdW-DF2's lattice (a = 3.149 Å), and is 6.7 Å thick, with its lowest 50% of atoms held. In rev-vdW-DF2's tests of this slab with Cl, CO and an adatom, a finer k-mesh than the energies' moved an energy of adsorption by up to 0.03 eV (1.5%), a wider cell (where the site was the same) by 0.02 eV (0.8%), and more held layers by 0.02 eV (0.9%), where the percentages are of those energies' mean size. ", "method": "Plane-wave PAW DFT in our DFT code. rev-vdW-DF2 made the structures and vibrations, from starts that learned potentials proposed, and r²SCAN+rVV10, optB88-vdW and RPBE are single points on those structures. optB88-vdW is close kin to rev-vdW-DF2, so their agreement shows little. RPBE has no dispersion, so it binds large fragments too weakly, to the slab and to each other. A star marks what is adsorbed. Energies are electronic, with no zero-point energy unless they say so. PET-MAD ran with D3 dispersion. The slab is Mo100, with its lowest 50 atoms held, in a cell of 1.75 nm² by 25 Å, with a dipole correction. Its k-mesh is 2×2 shifted for structures and 3×3 for energies, which are extrapolated from a Gaussian smearing of 0.2 eV. Each energy had a search for lower electronic states. rev-vdW-DF2's also tested for a magnet, and the other methods have spin only where it found one. In a bond or a structure the slab's atoms are marked (s) and the layer's (l), and z is from the slab's highest atom under the layer alone. Atoms count as bonded within 1.22 times the sum of their covalent radii plus 0.1 Å, and hollows of different stacking aren't told apart. Wavenumbers are with the slab held still, so by the reduced mass the stretch of a bond to one of its atoms is too low, by up to about half where that atom is much the lighter. The layer is held still too, so the stretch of a heavy atom's bond to one of its light atoms can be several times too low. The layer's copies are spectators, and whatever the equation names is added to them. Every structure has that same count, which stay whole on the slab but are arranged anew, and its energy is taken against the layer alone, as its own search arranged it, which needn't be the lowest way. What is added can squeeze the spectators into the rest of a small cell, which can cost more than on a wide face at this coverage. Only a metal atom that is added, bare or in a complex, may bond to spectators, and not if one of its ligands is their like. Any other bond to one counts as another species, and so as another step. Whether such a layer would form, or last at a process's temperature, isn't tested here.", "the_layer_alone_in_rev-vdW-DF2": {"copies_by_their_bonds": {"N to 3 Mo": 5}}, "known_errors": ["Against 9 binding energies of H, O and small molecules on Ru, Rh and Ir, derived from measurements, the mean absolute error was 0.33 eV (29% of the mean size) in rev-vdW-DF2, 0.49 (43%) in r²SCAN+rVV10, 0.33 (29%) in optB88-vdW and 0.29 (25%) in RPBE. In rev-vdW-DF2, all of them were too strong. RPBE's error is mostly that of NH₃ and two alkanes, which it binds too weakly or not at all. In rev-vdW-DF2, 7 differences between them of over 0.2 eV (0.61 on average) were 25% off, and 100% had the right sign. So rev-vdW-DF2 missed our pass mark (0.2 eV and 25%, with differences under 50% off and 85% right in sign). Trends between faces are barely tested. No measured case had a halogen, a precursor or a large ligand, or was on Mo or a compound.", "That check is of clean faces. Among spectators only two values were checked, water's binding among O on Ru and CO's barrier to burning among O on Rh (with 0.44 of a layer, against the measured 0.5), and the mean absolute error was 0.18 eV (20% of the mean size) in rev-vdW-DF2, 0.33 (37%) in r²SCAN+rVV10, 0.18 (21%) in optB88-vdW and 0.27 (30%) in RPBE. These are too few for a pass.", "A lower arrangement may exist. A fragment that is no step's reactant has seldom had such a start.", "Of 161 random states and tops on covered faces, a search twice as long from another seed found one lower by over 0.1 eV for 29 (18%), by 1.12 eV at most, and only a higher one for 25. It found one for 1 of the 2 that had none.", "In 14 random cases with no spin in the narrower cells, VASP's r²SCAN+rVV10 gave the saddles' heights over their two ends within 0.008 eV of this program's on average (1.0% of their mean size), and 0.04 eV at worst."], "search": "The learned potential PET-MAD relaxed 73 starts, and then 32 changes to the lowest. Another learned potential relaxed the lowest again. DFT relaxed 4 of the proposed structures.", "reaction": "CH3CH(CH3)OH(g) → CH3CH(CH3)OH*", "its_energy_eV": {"covered": {"rev-vdW-DF2": -0.46, "r²SCAN+rVV10": -0.59, "optB88-vdW": -0.61, "RPBE": 0.95, "range": "1.56 eV, 239% of their mean size (0.15 eV without RPBE)", "signs": "differ, but only by RPBE's"}, "clean": {"rev-vdW-DF2": -1.03, "r²SCAN+rVV10": -1.19, "optB88-vdW": -1.08, "RPBE": -0.13}}, "rise_from_the_clean_face_eV": {"rev-vdW-DF2": 0.57, "r²SCAN+rVV10": 0.61, "optB88-vdW": 0.47, "RPBE": 1.09, "range": "0.62 eV, 91% of their mean size (0.14 eV without RPBE)", "signs": "agree"}, "in_rev-vdW-DF2": {"bonded": "O to 1 Mo", "bonded_on_the_clean_face": "O to 2 Mo", "bonds_to_the_slab_Å": {"O11–Mo(s)": [2.34]}, "own_bonds_Å": {"C1–C5": 1.52, "C5–C7": 1.52, "C5–O11": 1.47}, "bader_charge_e": -0.06, "bader_charges_e": {"C1": 0.02, "C5": 0.44, "C7": 0.02, "O11": -1.1}, "work_function_eV": {"the_layer_alone": 3.5, "with_it": 3.24}, "wavenumbers_cm-1": "57 63 84 116 119 165 243 281 358 368 438 497 783 895 908 923 1030 1089 1152 1193 1289 1338 1354 1366 1421 1427 1440 1449 2919 2938 2940 2989 3005 3011 3017 3351", "to_the_nearest_spectators_Å": ["H6–H(l) 2.19", "O11–H(l) 2.52", "H9–H(l) 2.52"], "structure_Å": "C1 0.00 0.00 3.77; H2 0.23 1.05 4.01; H3 -0.67 -0.01 2.89; H4 -0.53 -0.46 4.62; C5 1.28 -0.76 3.47; H6 1.06 -1.81 3.22; C7 2.30 -0.69 4.59; H8 1.90 -1.17 5.49; H9 3.23 -1.21 4.31; H10 2.54 0.36 4.83; O11 1.84 -0.15 2.26; H12 2.82 -0.24 2.24; Mo(s) 1.71 -0.69 -0.01; H(l) -1.06 -2.33 2.95; H(l) 2.13 2.27 2.91; H(l) 3.60 -3.33 3.00"}, "notes": ["Some of the clean face's values are from a cell of another width."], "run_times": ["a search for a fragment's layers with the learned potential PET-MAD (226 atoms): 4,236 s on 16 vCPUs (AMD EPYC).", "anneals by molecular dynamics, and relaxations with a learned potential, and not DFT (170 atoms): 142 s on one shared H100.", "relaxations with a learned potential, and not DFT, 2 runs (170 to 182 atoms): 2 to 3 s each on one shared H100.", "rev-vdW-DF2 relaxation of a slab in our DFT code, 8 runs (170 to 182 atoms): 277 to 563 s each on 16 vCPUs (AMD EPYC, Intel Xeon).", "a run of our DFT code that needed more memory, 3 runs (170 to 182 atoms): 297 to 459 s each on 16 vCPUs (AMD EPYC).", "rev-vdW-DF2 single point on a slab in our DFT code, with a search for lower electronic states, 3 runs (170 to 182 atoms): 303 to 515 s each on 32 vCPUs (AMD EPYC, Intel Xeon).", "a search for a fragment's poses with the learned potential PET-MAD (112 atoms): 596 s on 16 vCPUs (AMD EPYC).", "a search for a fragment's poses among spectators with the learned potential PET-MAD (182 atoms): 1,088 s on 16 vCPUs (AMD EPYC).", "r²SCAN+rVV10 single point on a slab in our DFT code, with a search for lower electronic states, 2 runs (170 to 182 atoms): 287 to 345 s each on 16 vCPUs (AMD EPYC).", "optB88-vdW single point on a slab in our DFT code, with a search for lower electronic states, 2 runs (170 to 182 atoms): 108 to 223 s each on 16 vCPUs (AMD EPYC, Intel Xeon).", "RPBE single point on a slab in our DFT code, with a search for lower electronic states, 2 runs (170 to 182 atoms): 92 to 95 s each on 16 vCPUs (AMD EPYC).", "rev-vdW-DF2 single point on a slab in our DFT code, with a search for lower electronic states (170 atoms): 82 s on 16 vCPUs (AMD EPYC).", "rev-vdW-DF2 force constants of an adsorbate by finite differences in our DFT code, 2 runs (182 atoms): 1,437 to 1,969 s each on 16 vCPUs (AMD EPYC, Intel Xeon)."]}